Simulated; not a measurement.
{"formula": "ZnTa2O6", "space_group": "P4_2/mnm", "property": "spin–orbit splittings at the band edges", "method": {"name": "r²SCAN with spin–orbit coupling", "program": "dft", "known_error": "In our tests on 11 semiconductors with no atom heavier than tellurium, r²SCAN's split-off energies were typically 5% under the measured ones (in Carrier and Wei, arXiv:cond-mat/0403409), while its gaps are usually too narrow, and its spin splittings have had only one test against measurement (Sakano et al., arXiv:1205.3005)."}, "notes": ["The bands, and so the gap, were made self-consistent with spin–orbit coupling, with no atom moved.", "The crystal has an inversion, which with time reversal keeps every level twofold, so no band's spins are split.", "The remaining notes are on the crystal's structure and ground state.", "In a wide-gap oxide of Ti, V, Nb, Ta, Mo or W, the gap in r²SCAN is typically 0 to 15% below the measured edge of absorption, by our tests."], "values": {"r²SCAN_gap_without_the_coupling_eV": 3.45, "r²SCAN_gap_with_the_coupling_eV": 3.43, "valence_top_at": "Γ", "conduction_bottom_at": "Γ", "valence_spin_splitting_meV": 0, "valence_spin_splitting_coefficient_α_eV_Å": 0, "conduction_spin_splitting_meV": 0, "conduction_spin_splitting_coefficient_α_eV_Å": 0}, "measured": ["Measured on ZnTa2O6 (Pbcn): band gap 4.36 eV."], "structure": {"cell": {"a": 4.739, "c": 9.189}, "sites": [["Zn", "2a", 0, 0, 0], ["Ta", "4e", 0, 0, 0.332], ["O", "4f", 0.3109, 0.3109, 0], ["O", "8j", 0.2957, 0.2957, 0.323]], "relaxed_in": "r²SCAN", "starting_structure": "a calculated one from the Materials Cloud three-dimensional crystals database, as copied in the data set Massive Atomic Diversity"}, "ground_state": {"method": "r²SCAN", "program": "dft", "energy_above_hull_meV_per_atom": 7, "magnetic_order": "none"}, "notes_on_the_results": {"notes": ["Without the coupling, the valence edge at Γ has three levels within 297 meV. With it, the second pair of levels there lies 282 meV lower than the first, and the third 307 meV lower. The closest fit to one threefold level has a split-off energy of 36 meV. That doesn't count as a value, since unrelated levels can fit so small an energy by chance.", "Without the coupling, the conduction edge isn't a threefold level that lies clear of the other bands, so it gets no split-off energy.", "The remaining notes are on the crystal's structure and ground state.", "The crystal lies 7 meV per atom above another structure of this formula, a measured one (COD 2002311) in space group Pbcn."]}, "run_times": {"this_property": ["r²SCAN+SOC single point with band energies (18 atoms, 75 k-points, with a search for the band edges): 2.1 min on 16 vCPUs (AMD EPYC)."]}}